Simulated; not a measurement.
{"series": "Guests in place of Al at the coincidence interface of Al-terminated θ-CuAl2(001) with TiN(001)", "what_changes": "the guest", "about": "These values are gathered from the members' own records, and the series may have further members that aren't given here. A pair of members is compared in the methods that have both. The methods disagree on it if two put it in opposite orders, each by more than any stated margin, and it's otherwise too close to tell if one is within that margin. Signs are counted likewise. A percentage is null where the mean size is within the margin. Agreement between methods doesn't show that they're right.", "quantities": [{"quantity": "segregation energy, in eV: the guest's lowest form at the interface less its lowest in the bulk, so negative where it's bound", "methods_and_checks": [{"for": ["Mg in place of Al", "Si in place of Al", "P in place of Al", "S in place of Al", "Cl in place of Al", "Ti in place of Al", "Cu in place of Al", "Zn in place of Al", "Sn in place of Al"], "about": "r²SCAN relaxations, from a learned potential's search, with the other methods as single points on those structures, scaled to their own lattices. They're at 0 K, with one guest in a small periodic cell. A guest is kept to its named sort of site, in the bulk too, though it may prefer another. In our tests on 6 cases at interfaces, twice the area moved the lowest segregation energy by 0.04 eV on average (8% of the mean size, and at most 0.11 eV), and the change in the work of separation by 0.07 eV on average (8% of the mean size, and at most 0.18 eV). Harder searches on other potentials found a form over 0.05 eV lower, in the bulk or at the interface, in none of 20 random cases, and on the faces in 4 of 20. None of those tests had a compound wire or SiO2. Too few measurements could be compared to pass or fail our segregation energies at interfaces. Against the only one, a loosely measured enthalpy at Al's interface with Al₂O₃, r²SCAN bound the guest too weakly, by 57% of the measured size."}, {"for": ["Mn in place of Al", "Co in place of Al"], "about": "r²SCAN relaxations, from a learned potential's search, with the other methods as single points on those structures, scaled to their own lattices. They're at 0 K, with one guest in a small periodic cell. A guest is kept to its named sort of site, in the bulk too, though it may prefer another. In our tests on 6 cases at interfaces, twice the area moved the lowest segregation energy by 0.04 eV on average (8% of the mean size, and at most 0.11 eV), and the change in the work of separation by 0.07 eV on average (8% of the mean size, and at most 0.18 eV). Harder searches on other potentials found a form over 0.05 eV lower, in the bulk or at the interface, in none of 20 random cases, and on the faces in 4 of 20. None of those tests had a compound wire or SiO2. Too few measurements could be compared to pass or fail our segregation energies at interfaces. Against the only one, a loosely measured enthalpy at Al's interface with Al₂O₃, r²SCAN bound the guest too weakly, by 57% of the measured size."}], "members": [{"member": "Mg in place of Al", "r²SCAN": -0.06, "PBEsol": -0.08, "RPBE": -0.08}, {"member": "Si in place of Al", "r²SCAN": -0.01, "PBEsol": 0.21, "RPBE": 0.05}, {"member": "P in place of Al", "r²SCAN": -0.37, "PBEsol": -0.17, "RPBE": -0.25}, {"member": "S in place of Al", "r²SCAN": -0.38, "PBEsol": -0.15, "RPBE": -0.34}, {"member": "Cl in place of Al", "r²SCAN": -0.73, "PBEsol": -0.58, "RPBE": -0.72}, {"member": "Ti in place of Al", "r²SCAN": -0.04, "PBEsol": -0.17, "RPBE": -0.16}, {"member": "Mn in place of Al", "r²SCAN": -0.11, "PBEsol": -0.33, "RPBE": -0.24}, {"member": "Co in place of Al", "r²SCAN": -0.77, "PBEsol": -0.93, "RPBE": -0.91}, {"member": "Cu in place of Al", "r²SCAN": -0.38, "PBEsol": -0.22, "RPBE": -0.34}, {"member": "Zn in place of Al", "r²SCAN": -0.04, "PBEsol": 0.01, "RPBE": 0.0}, {"member": "Sn in place of Al", "r²SCAN": 0.16, "PBEsol": 0.38, "RPBE": 0.17}], "agreement": {"margin": 0.05, "PBEsol against r²SCAN": {"on_each_member's_sign": {"agree": 8, "disagree": 0, "too_close_to_tell": 3}, "on_each_pair's_order": {"agree": 38, "disagree": 3, "too_close_to_tell": 14}, "mean_difference": 0.0636, "mean_absolute_difference_as_percent_of_the_mean_size": 57.7, "mean_absolute_difference_in_changes_between_members_as_percent_of_their_mean_size": 56.3}, "RPBE against r²SCAN": {"on_each_member's_sign": {"agree": 8, "disagree": 0, "too_close_to_tell": 3}, "on_each_pair's_order": {"agree": 43, "disagree": 0, "too_close_to_tell": 12}, "mean_difference": -0.00818, "mean_absolute_difference_as_percent_of_the_mean_size": 23.9, "mean_absolute_difference_in_changes_between_members_as_percent_of_their_mean_size": 28.2}}}, {"quantity": "change in the ideal work of separation, in eV for each guest, when the interface is parted into two free faces, with the guest on the face of the wire", "methods_and_checks": [{"for": ["Mg in place of Al", "Si in place of Al", "P in place of Al", "S in place of Al", "Cl in place of Al", "Ti in place of Al", "Cu in place of Al", "Zn in place of Al", "Sn in place of Al"], "about": "r²SCAN relaxations, from a learned potential's search, with the other methods as single points on those structures, scaled to their own lattices. They're at 0 K, with one guest in a small periodic cell. A guest is kept to its named sort of site, in the bulk too, though it may prefer another. In our tests on 6 cases at interfaces, twice the area moved the lowest segregation energy by 0.04 eV on average (8% of the mean size, and at most 0.11 eV), and the change in the work of separation by 0.07 eV on average (8% of the mean size, and at most 0.18 eV). Harder searches on other potentials found a form over 0.05 eV lower, in the bulk or at the interface, in none of 20 random cases, and on the faces in 4 of 20. None of those tests had a compound wire or SiO2. This sort missed its lab check, of the sign of a guest's effect on adhesion. With the guest in the lowest form that counted on either face, r²SCAN (in some cases r²SCAN+rVV10) had the right sign in 12 of 13 cases where it lowers a measured adhesion, and in 6 of 11 where it raises one (3 of 11 before we found values on oxides' faces unsound, and stopped counting them). With the guest kept on the wire's face those were 9 of 13 and 9 of 11. Most of the measurements are loose, and a bare face can be far more reactive than a real one."}, {"for": ["Mn in place of Al", "Co in place of Al"], "about": "r²SCAN relaxations, from a learned potential's search, with the other methods as single points on those structures, scaled to their own lattices. They're at 0 K, with one guest in a small periodic cell. A guest is kept to its named sort of site, in the bulk too, though it may prefer another. In our tests on 6 cases at interfaces, twice the area moved the lowest segregation energy by 0.04 eV on average (8% of the mean size, and at most 0.11 eV), and the change in the work of separation by 0.07 eV on average (8% of the mean size, and at most 0.18 eV). Harder searches on other potentials found a form over 0.05 eV lower, in the bulk or at the interface, in none of 20 random cases, and on the faces in 4 of 20. None of those tests had a compound wire or SiO2. This sort missed its lab check, of the sign of a guest's effect on adhesion. With the guest in the lowest form that counted on either face, r²SCAN (in some cases r²SCAN+rVV10) had the right sign in 12 of 13 cases where it lowers a measured adhesion, and in 6 of 11 where it raises one (3 of 11 before we found values on oxides' faces unsound, and stopped counting them). With the guest kept on the wire's face those were 9 of 13 and 9 of 11. Most of the measurements are loose, and a bare face can be far more reactive than a real one."}], "members": [{"member": "Mg in place of Al", "r²SCAN": -0.32, "PBEsol": -0.34, "RPBE": -0.24}, {"member": "Si in place of Al", "r²SCAN": -0.2, "PBEsol": -0.32, "RPBE": -0.23}, {"member": "P in place of Al", "r²SCAN": -0.38, "PBEsol": -0.36, "RPBE": -0.5}, {"member": "S in place of Al", "r²SCAN": -1.65, "PBEsol": -1.63, "RPBE": -1.63}, {"member": "Cl in place of Al", "r²SCAN": -2.49, "PBEsol": -2.35, "RPBE": -2.38}, {"member": "Ti in place of Al", "r²SCAN": 0.19, "PBEsol": 0.31, "RPBE": 0.3}, {"member": "Mn in place of Al", "r²SCAN": 0.09, "PBEsol": 0.26, "RPBE": 0.2}, {"member": "Co in place of Al", "r²SCAN": 0.52, "PBEsol": 0.62, "RPBE": 0.64}, {"member": "Cu in place of Al", "r²SCAN": 0.17, "PBEsol": 0.01, "RPBE": 0.14}, {"member": "Zn in place of Al", "r²SCAN": -0.22, "PBEsol": -0.26, "RPBE": -0.31}, {"member": "Sn in place of Al", "r²SCAN": -1.01, "PBEsol": -1.11, "RPBE": -0.97}], "agreement": {"margin": 0.05, "PBEsol against r²SCAN": {"on_each_member's_sign": {"agree": 10, "disagree": 0, "too_close_to_tell": 1}, "on_each_pair's_order": {"agree": 48, "disagree": 1, "too_close_to_tell": 6}, "mean_difference": 0.0118, "mean_absolute_difference_as_percent_of_the_mean_size": 14.0, "mean_absolute_difference_in_changes_between_members_as_percent_of_their_mean_size": 13.6}, "RPBE against r²SCAN": {"on_each_member's_sign": {"agree": 11, "disagree": 0}, "on_each_pair's_order": {"agree": 50, "disagree": 2, "too_close_to_tell": 3}, "mean_difference": 0.0291, "mean_absolute_difference_as_percent_of_the_mean_size": 11.9, "mean_absolute_difference_in_changes_between_members_as_percent_of_their_mean_size": 10.2}}}, {"quantity": "change in the ideal work of separation, in eV for each guest, when the interface is parted into two free faces, with the guest on the face of the other material", "methods_and_checks": [{"for": ["Mg in place of Al", "Si in place of Al", "P in place of Al", "S in place of Al", "Cl in place of Al", "Ti in place of Al", "Cu in place of Al", "Zn in place of Al", "Sn in place of Al"], "about": "r²SCAN relaxations, from a learned potential's search, with the other methods as single points on those structures, scaled to their own lattices. They're at 0 K, with one guest in a small periodic cell. A guest is kept to its named sort of site, in the bulk too, though it may prefer another. In our tests on 6 cases at interfaces, twice the area moved the lowest segregation energy by 0.04 eV on average (8% of the mean size, and at most 0.11 eV), and the change in the work of separation by 0.07 eV on average (8% of the mean size, and at most 0.18 eV). Harder searches on other potentials found a form over 0.05 eV lower, in the bulk or at the interface, in none of 20 random cases, and on the faces in 4 of 20. None of those tests had a compound wire or SiO2. This sort missed its lab check, of the sign of a guest's effect on adhesion. With the guest in the lowest form that counted on either face, r²SCAN (in some cases r²SCAN+rVV10) had the right sign in 12 of 13 cases where it lowers a measured adhesion, and in 6 of 11 where it raises one (3 of 11 before we found values on oxides' faces unsound, and stopped counting them). With the guest kept on the wire's face those were 9 of 13 and 9 of 11. Most of the measurements are loose, and a bare face can be far more reactive than a real one."}, {"for": ["Mn in place of Al", "Co in place of Al"], "about": "r²SCAN relaxations, from a learned potential's search, with the other methods as single points on those structures, scaled to their own lattices. They're at 0 K, with one guest in a small periodic cell. A guest is kept to its named sort of site, in the bulk too, though it may prefer another. In our tests on 6 cases at interfaces, twice the area moved the lowest segregation energy by 0.04 eV on average (8% of the mean size, and at most 0.11 eV), and the change in the work of separation by 0.07 eV on average (8% of the mean size, and at most 0.18 eV). Harder searches on other potentials found a form over 0.05 eV lower, in the bulk or at the interface, in none of 20 random cases, and on the faces in 4 of 20. None of those tests had a compound wire or SiO2. This sort missed its lab check, of the sign of a guest's effect on adhesion. With the guest in the lowest form that counted on either face, r²SCAN (in some cases r²SCAN+rVV10) had the right sign in 12 of 13 cases where it lowers a measured adhesion, and in 6 of 11 where it raises one (3 of 11 before we found values on oxides' faces unsound, and stopped counting them). With the guest kept on the wire's face those were 9 of 13 and 9 of 11. Most of the measurements are loose, and a bare face can be far more reactive than a real one."}], "members": [{"member": "Mg in place of Al", "r²SCAN": 1.82, "PBEsol": 1.77, "RPBE": 1.73}, {"member": "Si in place of Al", "r²SCAN": 0.98, "PBEsol": 1.05, "RPBE": 0.93}, {"member": "P in place of Al", "r²SCAN": 0.55, "PBEsol": 0.56, "RPBE": 0.48}, {"member": "S in place of Al", "r²SCAN": -0.27, "PBEsol": 0.13, "RPBE": -0.24}, {"member": "Cl in place of Al", "r²SCAN": -2.14, "PBEsol": -1.89, "RPBE": -1.97}, {"member": "Ti in place of Al", "r²SCAN": 3.44, "PBEsol": 3.63, "RPBE": 3.29}, {"member": "Mn in place of Al", "r²SCAN": 2.68, "PBEsol": 3.21, "RPBE": 2.68}, {"member": "Co in place of Al", "r²SCAN": 3.35, "PBEsol": 3.91, "RPBE": 3.4}, {"member": "Cu in place of Al", "r²SCAN": 2.91, "PBEsol": 2.76, "RPBE": 2.46}, {"member": "Zn in place of Al", "r²SCAN": 1.69, "PBEsol": 1.75, "RPBE": 1.08}, {"member": "Sn in place of Al", "r²SCAN": 0.41, "PBEsol": 0.54, "RPBE": 0.49}], "agreement": {"margin": 0.05, "PBEsol against r²SCAN": {"on_each_member's_sign": {"agree": 10, "disagree": 1}, "on_each_pair's_order": {"agree": 51, "disagree": 2, "too_close_to_tell": 2}, "mean_difference": 0.182, "mean_absolute_difference_as_percent_of_the_mean_size": 11.9, "mean_absolute_difference_in_changes_between_members_as_percent_of_their_mean_size": 13.7}, "RPBE against r²SCAN": {"on_each_member's_sign": {"agree": 11, "disagree": 0}, "on_each_pair's_order": {"agree": 52, "disagree": 2, "too_close_to_tell": 1}, "mean_difference": -0.0991, "mean_absolute_difference_as_percent_of_the_mean_size": 8.6, "mean_absolute_difference_in_changes_between_members_as_percent_of_their_mean_size": 12.6}}}]}